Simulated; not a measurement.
{"formula": "Ti2Pt2InBi", "space_group": "I-42d", "property": "relaxed structure and formation energy", "method": {"name": "r²SCAN", "program": "dft", "known_error": "On alloys and other crystals with few anions or none in our tests, it missed measured formation enthalpies by 0.05 eV per atom and volumes by 1.5% on average. Its competing phases and elements may have used one too. Put on one zero, their energies agreed within 0.13 meV per atom in nine of ten, but about one magnetic run in fifty ended in another state."}, "notes": ["A learned potential took the relaxation's first steps, and DFT finished it. No distortion of lower symmetry was looked for, except any that an order of spins or orbitals brings, so the crystal may be unstable against one.", "The values with spin–orbit coupling rest on a further run, with no atom moved. All the others leave it out. In our tests on four compounds of Pb, formation energies lay 0.12 eV per atom below measured enthalpies on average without the coupling, and 0.03 below with it.", "The hull is built from a list of measured and predicted phases of these elements, in the same method. Most of those were relaxed by a learned potential and then loosely by DFT, which in a few left the potential's cell as it was.", "In our tests the cohesive energies of 22 transition metals missed by 0.4 eV per atom on average, and a compound carries its elements' errors in proportion.", "Without spin–orbit coupling, which lowers free atoms of Tl, Pb, Bi and Po, the cohesive energy is too high.", "Our list of phases has no other structure of this formula, so none was compared.", "In an intermetallic compound, boride, carbide or silicide of a transition metal, the gap in r²SCAN can be too wide as well as too narrow."], "values": {"formation_energy_eV_per_atom": -0.73, "energy_above_hull_meV_per_atom": 0, "cohesive_energy_eV_per_atom": 4.96, "band_gap_eV": 0.87, "gap_is_direct": true, "least_direct_gap_eV": 0.87, "density_g_per_cm3": 10.93, "volume_Å3_per_atom": 20.5, "magnetic_order": "none", "formation_energy_with_spin_orbit_eV_per_atom": -0.699, "band_gap_with_spin_orbit_eV": 0.78, "least_direct_gap_with_spin_orbit_eV": 0.78, "dimensions_of_bonding": 3, "is_polar": false, "nearest_neighbours_Å": {"Ti–Pt": 2.65, "Pt–In": 2.69, "Pt–Bi": 2.73}, "neighbours": {"Ti": "4 Pt (2 at 2.65 and 2 at 2.78 Å), 3 In (1 at 3.06 and 2 at 3.13 Å) and 3 Bi (2 at 3.13 and 1 at 3.22 Å)", "Pt": "4 Ti (2 at 2.65 and 2 at 2.78 Å), 2 In at 2.69 Å and 2 Bi at 2.73 Å", "In": "4 Pt at 2.69 Å and 6 Ti (2 at 3.06 and 4 at 3.13 Å)", "Bi": "4 Pt at 2.73 Å and 6 Ti (4 at 3.13 and 2 at 3.22 Å)"}, "lowest_mixture_of_other_formulas": [{"formula": "Ti2Pt2In", "space_group": "P4_2/mnm", "share_of_atoms": 0.833, "formation_energy_eV_per_atom": -0.87, "structure_is_by_analogy": true}, {"formula": "Bi", "share_of_atoms": 0.167}], "energy_above_that_mixture_meV_per_atom": -5}, "structure": {"cell": {"a": 6.258, "c": 12.563}, "sites": [["Ti", "8c", 0, 0, 0.2436], ["Pt", "8d", 0.2442, 0.25, 0.125], ["In", "4a", 0, 0, 0], ["Bi", "4b", 0, 0, 0.5]], "relaxed_in": "r²SCAN", "before_relaxation": {"source": "a calculated one from the Open Quantum Materials Database", "space_group": "I-42d", "cell": {"a": 6.282, "c": 12.602}, "sites": [["Ti", "8c", 0, 0, 0.2443], ["Pt", "8d", 0.2442, 0.25, 0.125], ["In", "4a", 0, 0, 0], ["Bi", "4b", 0, 0, 0.5]]}}, "notes_on_the_results": {"notes": ["The formation energy is relative to ω-Ti (lower in r²SCAN than its usual form), fcc Pt, tetragonal In and rhombohedral Bi.", "No moments survive from a start with parallel spins.", "The band gap is direct, at Γ.", "Spin–orbit coupling changes the gap little, and narrows the direct gaps little on average, so the bands are taken not to be inverted by it."]}, "run_times": {"relaxation_and_ground_state": ["The learned potential PET-MAD, first guess at the structure, which DFT may not use (12 atoms): 13 s on 4 vCPUs (AMD EPYC).", "r²SCAN single point, 4 runs (12 atoms): from 13 s (75 k-points) to 28 s (6×6×6 k-mesh) on 4 vCPUs (AMD EPYC), summing to 80 s.", "r²SCAN relaxation (12 atoms, 75 k-points, 6 steps): 25 s on 4 vCPUs (AMD EPYC).", "r²SCAN single point with band energies, 2 runs (12 atoms, 5×5×5 k-mesh): 20 s (bands at 6 k-points) and 41 s (bands at 61 k-points) on 4 vCPUs (AMD EPYC).", "r²SCAN+SOC single point with band energies, 2 runs (12 atoms, 75 k-points): 18 s (bands at 8 k-points) and 27 s (with a search for the band edges over many further k-points) on 16 vCPUs (AMD EPYC).", "Together these used 24 vCPU-minutes."]}}